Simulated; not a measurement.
{"formula": "La4MgZn3", "space_group": "Pmmm", "property": "orbital make-up of the electronic states", "method": {"name": "r²SCAN, with Löwdin's projections of the states", "program": "our DFT code", "known_error": "In our tests on 61 crystals, our DFT code and VASP agreed within 0.05 eV on a centre and 1 point on a share nine times in ten, but another choice of orbitals often changes a share by 10 to 60% of itself, and typically moves a centre by 0.1 eV, or by 0.3 for an early metal's d and 0.7 for a metal's p."}, "notes": ["Our DFT code projects the states on free atoms' orbitals, made orthogonal by Löwdin's method, and our own script averages over energy, so counts and shares are approximate.", "A shell's centre is the mean energy of the middle 80% of its filled states, over all its element's atoms, and its marks are the means around their 10% and 90% points. Its count includes its share of the bonds, so a formally empty shell has one too.", "In our tests against measurement (in arXiv:1505.05245 and arXiv:2007.11150), r²SCAN put the d states of Zn and Cd 1.6 to 3.2 eV too high.", "Energies are from the Fermi level, and states are counted down to −12 eV, or −17 for La 5d and Zn 3d. A shell may have gaps between its marks, so its centre is a mean and needn't be a level. Weight in a distant band can pull a mark far out, and the centre too.", "Densities of states are of both spins, and are converged to about 5%, except beside narrow peaks and in dips. Those at the Fermi level are averaged over about 0.1 eV, so beside a steep edge they take in its tail.", "The rest of the states lies in shells that aren't named, such as most elements' outer s, or in no orbital, as between the atoms. Most metals' empty p shells aren't projected on, so their neighbours' counts and shares take in part of that weight.", "The d shell of La is wide enough to take in part of the neighbours' states, so its weight in the filled states and at the Fermi level can be too high.", "The f shell of La is empty in the free atom, so its count is mixed in from other states, and its weight in the filled states and at the Fermi level depends much on the projection."], "structure": {"cell": {"a": 3.807, "b": 5.379, "c": 10.752}, "sites": [["La", "1a", 0, 0, 0], ["La", "1c", 0, 0, 0.5], ["La", "2r", 0, 0.5, 0.262], ["Mg", "1f", 0.5, 0.5, 0], ["Zn", "1h", 0.5, 0.5, 0.5], ["Zn", "2s", 0.5, 0, 0.2423]], "relaxed_in": "r²SCAN", "starting_structure": "a calculated one from the Alexandria database"}, "values": {"filled_shells": {"La 5d": {"electrons_per_atom": 2.7, "centre_eV": -1.42, "lower_mark_eV": -4.0, "upper_mark_eV": -0.2}, "La 4f": {"electrons_per_atom": 0.1, "centre_eV": -0.85, "lower_mark_eV": -3.3, "upper_mark_eV": -0.1}, "Zn 3d": {"electrons_per_atom": 9.9, "centre_eV": -7.14, "lower_mark_eV": -7.3, "upper_mark_eV": -7.1}}, "states_at_the_fermi_level_per_eV_per_atom": 1.03, "mean_states_per_eV_per_atom_in_ranges_from_the_fermi_level": {"−1.5 to 0 eV": 0.86, "−0.3 to 0 eV": 0.89, "0 to 0.3 eV": 1.14, "0 to 1.5 eV": 1.06}, "shares_at_the_fermi_level_percent": {"La 5d": 76, "La 4f": 7, "Zn 3d": 1, "the rest": 16}, "states_at_the_fermi_level_per_eV_per_atom_of_its_element": {"La 5d": 1.56, "La 4f": 0.14, "Zn 3d": 0.02}}, "ground_state": {"method": "r²SCAN", "program": "our DFT code", "energy_above_hull_meV_per_atom": 16, "magnetic_order": "none"}, "notes_on_the_results": {"notes": ["Within 1.5 eV of the Fermi level the density of states, per eV and atom and averaged over about 0.1 eV, is highest (1.99) at +1.15 eV. Within 1.5 eV of the Fermi level it is lowest (0.21) at +0.60 eV."]}, "run_times": {"this_property": ["Our DFT code, r²SCAN single point with density of states, 3 runs (8 atoms, 1,224-point k-mesh for the density of states, spin-polarised): from 63 s (252 k-points) to 1.9 min (700 k-points) on 16 vCPUs (AMD EPYC), summing to 4.2 min."]}}